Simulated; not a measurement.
{"formula": "BaGa2Se4", "space_group": "I422", "property": "dielectric response", "method": {"name": "r²SCAN perturbation theory for the field, and r²SCAN+rVV10 finite displacements for the vibrations, at 0 K", "program": "dft", "known_error": "In our tests against measurements, in r²SCAN, electronic permittivities of main-group and closed-shell compounds were typically 4% too high (65 crystals), and static ones under 20 were 4% off (85, mostly measured at room temperature)."}, "notes": ["The indices and the reflectance, at normal incidence, hold well below the gap and above the vibrations, and the polarisability is by Clausius and Mossotti's relation. A single permittivity is a mean over directions, and the single index and the reflectance follow from the mean electronic permittivity. The principal indices are listed lowest first, and the birefringence is their spread.", "Tensors have x along a and y in the plane of a and b, and a Born tensor is that of the atom at its site's listed position, with a row for each direction of the field.", "The listed frequencies are harmonic, at Γ and transverse, with each degenerate set given once. Stability away from Γ wasn't calculated.", "The static permittivity is for a cell that keeps its shape, so it leaves out any part from a piezoelectric strain.", "The remaining notes are on the crystal's structure and ground state.", "The gap in r²SCAN+rVV10 is typically 20 to 30% too narrow, by our tests."], "values": {"static_permittivity": 9.59, "electronic_permittivity": 5.56, "ionic_permittivity": 4.03, "refractive_index": 2.36, "principal_refractive_indices": [2.265, 2.265, 2.534], "birefringence": 0.269, "reflectance_below_the_gap": 0.164, "electronic_polarisability_Å3_per_formula_unit": 28.7, "static_permittivity_tensor": [[8.3, 0, 0], [0, 8.3, 0], [0, 0, 12.2]], "electronic_permittivity_tensor": [[5.13, 0, 0], [0, 5.13, 0], [0, 0, 6.42]], "born_charges_e": [{"site": "Ba", "mean": 2.74, "tensor": [[3.03, 0, 0], [0, 3.03, 0], [0, 0, 2.15]]}, {"site": "Ga", "mean": 2.49, "tensor": [[1.98, 0, 0], [0, 1.89, 0], [0, 0, 3.61]]}, {"site": "Se", "mean": -1.93, "tensor": [[-1.72, -0.27, -0.25], [-0.27, -1.72, 0.25], [-0.37, 0.37, -2.34]]}], "infrared_active_frequencies_cm-1": [34, 83, 87, 104, 134, 209, 218, 250], "permittivity_that_each_adds": [0.53, 0.01, 0.86, 0.25, 0.66, 0.04, 1.14, 0.55], "other_optical_frequencies_cm-1": [108, 152, 176, 205, 289], "highest_polar_longitudinal_frequency_cm-1": 272}, "structure": {"cell": {"a": 7.995, "c": 6.242}, "sites": [["Ba", "2a", 0, 0, 0], ["Ga", "4c", 0, 0.5, 0], ["Se", "8j", 0.1636, 0.6636, 0.25]], "relaxed_in": "r²SCAN+rVV10", "starting_structure": "a calculated one from the Open Quantum Materials Database"}, "ground_state": {"method": "r²SCAN+rVV10", "program": "dft", "energy_above_hull_meV_per_atom": 8, "magnetic_order": "none"}, "notes_on_the_results": {"notes": ["Of the 4.03 that the ions add to the mean permittivity, 1.14 comes from the vibration at 218 cm⁻¹ (kinetic energy 67% Ga and 32% Se), 0.86 from that at 87 cm⁻¹ (52% Ba, 30% Se and 18% Ga) and 0.66 from that at 134 cm⁻¹ (71% Se, 18% Ba and 12% Ga). The lowest vibration that adds 0.1 or more is at 34 cm⁻¹ (50% Ba and 45% Se), and adds 0.53. The polar vibrations' mean frequency, weighted by what each adds and taken over inverse squares, is 77 cm⁻¹.", "The lowest optical vibration's kinetic energy is 50% Ba and 45% Se, and the highest one's 67% Ga and 33% Se.", "The remaining notes are on the crystal's structure and ground state.", "The crystal lies 8 meV per atom above another structure of this formula, one from the Materials Project in space group Cccm."]}, "run_times": {"this_property": ["r²SCAN+rVV10 finite-difference Γ-point phonons with their ground state (7 atoms, 96 k-points): 37 s on 16 vCPUs (Intel Xeon).", "r²SCAN DFPT permittivity and Born charges with their ground state (7 atoms, 96 k-points, further k-points of its own for the field's response): 26 s on 4 vCPUs (AMD EPYC).", "Together these used 12 vCPU-minutes."]}}